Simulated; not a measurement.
{"formula": "BaSrVF6", "space_group": "P-31c", "property": "refractive index and optical absorption", "method": {"name": "r²SCAN+U by independent particles, moved to HSE06's gap, without excitons, local fields, phonons or spin–orbit coupling", "program": "dft", "known_error": "We have no test on magnets, and in our tests on 54 other crystals with direct gaps over 1.2 eV, it missed the refractive index measured below the gap by 3% on average."}, "notes": ["In a magnet one shift for all transitions is crude, and those within an ion's own shell, which colour many such crystals, are missing.", "The onsets share the error of HSE06's gap. In our tests on 44 magnetic insulators of 3d metals, HSE06 missed the measured gap, mostly an edge of absorption, by 0.7 eV on average, and was usually too wide.", "The remaining notes are on the crystal's structure and ground state.", "In our tests on five chlorides and bromides, the gap in r²SCAN with a U was up to 1.5 eV too narrow. We have tested no fluoride, whose gap may be several eV too narrow.", "r²SCAN+U can choose the wrong magnetic order, or give one to a crystal that really has none."], "caution": "The crystal's structure or ground state is in some doubt; see the notes after the results.", "structure": {"cell": {"a": 5.943, "c": 10.785}, "sites": [["Ba", "2b", 0, 0, 0], ["Sr", "2c", "1/3", "2/3", 0.25], ["V", "2d", "2/3", "1/3", 0.25], ["F", "12i", 0.0394, 0.3748, 0.6416]], "relaxed_in": "r²SCAN+U (U = 1 eV on V)", "starting_structure": "a calculated one from the Alexandria database"}, "values": {"refractive_index_at_long_wavelengths": 1.46, "electronic_permittivity": 2.14, "refractive_index_at_589_nm": 1.47, "refractive_index_at_589_nm_by_polarisation": {"across c": 1.48, "along c": 1.46}, "birefringence_at_long_wavelengths": 0.018, "birefringence_at_589_nm": 0.019, "abbe_number": 72, "onset_of_direct_absorption_at_1_per_μm_eV": 4.91, "onset_above_band_gap_eV": 1.87, "onset_of_direct_absorption_at_10_per_μm_eV": 9.04, "direct_absorption_at_589_nm_per_μm": 0, "efficiency_of_an_ideal_solar_cell_0.5_μm_thick_by_direct_absorption_percent": 0.0}, "ground_state": {"method": "r²SCAN+U", "program": "dft", "energy_above_hull_meV_per_atom": 101, "magnetic_order": "ferromagnetic", "kind_of_order_is_decided_in_this_method": false}, "notes_on_the_results": {"notes": ["Every transition is moved up by 0.96 eV, which makes the least direct gap 3.05 eV, as in HSE06. That is also its band gap.", "The transition across r²SCAN+U's least direct gap, at Γ, is forbidden or nearly so: its Kane energy 2|p|²/m is under 0.01 eV. No transition at that point up to 3.0 eV higher has a mean Kane energy of 1 eV.", "Direct absorption that is under 1 per μm, but can still matter in a thick piece, begins at the least direct gap of 3.05 eV.", "Some polarisation reaches 1 per μm at 4.86 eV, and at 5.04 eV all of them do, a spread of 0.18 eV. By axis, it is first reached at 4.86 eV across c and 5.04 eV along c.", "Up to 10 eV, the mean ε₂, smoothed by 0.1 eV, has a peak of 0.18 at 6.5 eV.", "Sunlight (AM1.5G) offers 1.6 mA/cm² above the band gap of 3.05 eV, of which a film 500 nm thick on a mirror, with no reflection at its front, absorbs 0.0. With only the radiative loss of a perfect absorber with that gap, a film's efficiency would be 0.0%.", "The remaining notes are on the crystal's structure and ground state.", "The magnetic order is undecided, since the lowest states are too close to rank with confidence.", "The gap depends on the order: in r²SCAN+U and on the same k-points, another state, with opposed spins and no net moment, has a gap that is 0.09 eV wider."]}, "run_times": {"this_property": ["HSE06 single point (18 atoms, 32 k-points, spin-polarised): 39 s on 16 vCPUs (AMD EPYC).", "r²SCAN+U single point with independent-particle optics (18 atoms, 150 k-points, 75-point k-mesh for the optics, 174 bands, k·p interpolation between the k-points, spin-polarised): 41 s on 16 vCPUs (AMD EPYC).", "r²SCAN+U single point with independent-particle optics (18 atoms, 150 k-points, 1 k-point for the optics, 59 empty bands, spin-polarised): 31 s on 16 vCPUs (AMD EPYC).", "Together these used 30 vCPU-minutes."]}}